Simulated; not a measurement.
{"formula": "Ca2Cu3ZnSn4", "space_group": "P-4m2", "property": "plasma frequency and Fermi velocity", "method": {"name": "r²SCAN", "program": "The DFT code and BoltzTraP2 26.3.1", "known_error": "In our tests on 28 metals, its plasma frequencies missed the measured ones by 13% in the median and were mostly too high, most of all in the magnets Fe and FeSn, at 1.7 and 2.6 times the measured."}, "notes": ["BoltzTraP2 interpolated the bands from 594 irreducible k-points. The sums over the Fermi surface are at 300 K, without spin–orbit coupling. The plasma frequency is Drude's, unscreened. All electrons are taken to have one mean free path λ, which isn't calculated. Correlations that make electrons heavier are left out."], "structure": {"cell": {"a": 4.375, "c": 11.171}, "sites": [["Ca", "2g", 0, 0.5, 0.2448], ["Cu", "1a", 0, 0, 0], ["Cu", "2g", 0, 0.5, 0.637], ["Zn", "1b", 0.5, 0.5, 0], ["Sn", "1c", 0.5, 0.5, 0.5], ["Sn", "1d", 0, 0, 0.5], ["Sn", "2g", 0, 0.5, 0.8633]], "relaxed_in": "r²SCAN", "starting_structure": "a calculated one from the Alexandria database"}, "values": {"plasma_frequency_eV": 5.01, "rms_fermi_velocity_1e5_m_per_s": 8.01, "resistivity_times_mean_free_path_1e-16_ohm_m2": 16.3, "lowest_plasma_frequency_eV": 3.94, "highest_plasma_frequency_eV": 5.47, "resistivity_times_mean_free_path_along_best_axis_1e-16_ohm_m2": 13.8, "resistivity_times_mean_free_path_along_worst_axis_1e-16_ohm_m2": 25.6}, "ground_state": {"method": "r²SCAN", "program": "dft", "energy_above_hull_meV_per_atom": 36, "magnetic_order": "none"}, "notes_on_the_results": {"notes": ["The plasma frequency is 5.47 eV in the ab plane and 3.94 along c, with a root mean square of 5.01. On their own k-mesh, these sums have 0.32 states per eV and atom at the Fermi level.", "The resistivity times λ is 13.8 × 10⁻¹⁶ Ω m² in the ab plane and 25.6 along c, with a harmonic mean of 16.3."]}, "run_times": {"this_property": ["r²SCAN single point with band energies (10 atoms, 200 k-points, bands at 50 k-points): 33 s on 4 vCPUs (AMD EPYC).", "r²SCAN single point with band energies, 6 runs (10 atoms, 200 k-points): from 18 s (bands at 105 k-points) to 50 s (bands at 594 k-points) on 16 vCPUs (AMD EPYC), summing to 3.2 min.", "BoltzTraP2, band interpolation and Boltzmann transport, 4 runs (10 atoms): from 7 s (6 bands, 50 irreducible k-points) to 8 s (5 bands, 594 irreducible k-points) on 4 vCPUs (AMD EPYC), summing to 29 s.", "Together these used 56 vCPU-minutes."]}}